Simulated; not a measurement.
{"title": "On MgF₂(110), GaCl₃ hands one Cl to one Mg atom, and leaves with one of the surface's halogen atoms", "sort": "barrier of a ligand exchange", "process": "A model of a step in thermal atomic layer etching. Materials and reagents are varied systematically, so this pair needn't be a known or workable etch.", "equation": "F* + GaCl₃ → Cl* + GaFCl₂", "notation": "A star marks what is bound to the surface. Each gas is the one written molecule, though some would condense or form dimers, as those of Al and Ga do strongly.", "surface": "MgF₂(110). The reacting atom is one of the top Mg atoms, chosen for its low coordination. It starts with 5 F as neighbours, of which no F is terminal. Only paths that hand the ligand to that atom were searched.", "series": [{"series": "On fluorides and fluorinated surfaces, GaCl₃ hands one Cl to a metal atom, and leaves with one of the surface's halogen atoms", "what_changes": "the surface", "here": "MgF₂(110)"}, {"series": "On the (110) face of a rutile difluoride, GaCl₃ hands one Cl to a metal atom, and leaves with one of the surface's halogen atoms", "what_changes": "the compound", "here": "MgF₂"}, {"series": "On MgF₂(110), a reagent hands one Cl to one Mg atom, and leaves with one of the surface's halogen atoms", "what_changes": "the reagent", "here": "GaCl₃"}, {"series": "On MgF₂(110), MCl₃ hands one Cl to one Mg atom, and leaves with one of the surface's halogen atoms", "what_changes": "the central atom M", "here": "Ga"}, {"series": "On MgF₂(110), GaL₃ hands one L to one Mg atom, and leaves with one of the surface's halogen atoms", "what_changes": "the ligand L", "here": "Cl"}], "method": {"slab": "The slab was cut from the crystal, at r²SCAN+rVV10's lattice, as a stoichiometric and nonpolar one whose ending the learned potential PET-MAD chose. Both its sides were relaxed in r²SCAN+rVV10 before its lowest atoms were held. For this record DFT relaxed all but the 40 held atoms of the slab's 144 (Mg₄₈F₉₆), in a periodic cell of 13.02 by 13.78 Å at 62° (1.58 nm²) that is 25 Å high.", "dft": "Plane-wave PAW DFT, with a cutoff of 570 eV (around which the plane waves fade out), the Γ point alone, Gaussian smearing of 0.02 eV and a dipole correction. Each gas is one molecule in a box, at the same cutoff. Structures were converged on r²SCAN+rVV10's own forces, to 0.03 eV/Å unless a doubt says otherwise, by our optimiser, in which a learned potential only chooses the next point. Each energy is then a single point with a search for lower electronic states, magnetic ones included. The values in HSE06-D3(BJ), rev-vdW-DF2, RPBE and ωB97M-V are such single points on r²SCAN+rVV10's structures, and not those methods' own minima or saddles. RPBE has no dispersion term, so can put a state that dispersion binds, as it does a large adsorbed molecule, far too high.", "search": "Paths were searched with the potential PET-MAD (PET-MAD-S 1.6, learned from r²SCAN without spin), with D3(BJ) added. From 48 choices of reacting atoms it relaxed 231 poses with the bonds half made, tried to climb from 38 of them to saddles, and drove the bonds from 20 other starts, and found 31 paths, repeats included. The choices were of these sorts: Ga goes to a bridging F that isn't bonded to that Mg atom; Ga goes to a bridging F of the same Mg atom. 4 of the lowest paths were then tried in DFT. The record gives one that runs downhill from the gas if there is one, and otherwise the lowest, preferring those without side reactions. A lower path, or another reaction altogether, may exist. Any barrier between the gas and the path's start wasn't searched for in DFT. Where a path's products lie above its saddle, it was ranked mostly by their energy in the potential. The potential also searched for deeper bound states, from about 30 starts in which the ligand had already passed. In r²SCAN+rVV10, none had a rise to the products over 0.1 eV above the path's largest.", "zero_point_terms": "They are harmonic, from the vibrations of 13 atoms at and around the reacting bonds, with all the others held.", "warnings": "The optimiser's points go through the program's interface for dynamics, which can warn of a trajectory's energy whenever the search jumps to an unrelated structure. A real change of electronic state at a given structure shows against its single point, and is then listed as a doubt."}, "known_errors": ["This sort missed our check against the temperatures at which chlorosilanes begin to exchange Cl for F on fluoride powders, which tests only an order. Over 14 cases, the path's highest point over the free reagent in r²SCAN+rVV10 put 16 of 22 like pairs (73%) in the measured order, where the mark was 75% and chance gives 50%. No other reagent or sort of surface was tested. Si(CH₃)₄, which doesn't react, lay above SiCl₄ on 5 of the 5 fluorides that have both values, where the mark was 5 of 6. No single step's measured barrier was found.", "A search with twice the effort and another seed led DFT to a highest saddle or a product over 0.1 eV lower in 8 of 28 repeated cases (by up to 1.19 eV), and to another sort of outcome in 3. On bare oxides alone, it found a lower one in 4 of 7. A finer k-mesh changed 14 cases' energies by 0.003 eV on average (0.4% of their mean size), and by at most 0.01.", "Molecules and crystals passed our check of the changes between like cases, against measured or tabulated enthalpies, which include the vibrations that these energies lack. r²SCAN+rVV10's mean errors, with their shares of the enthalpies' mean size, were 0.17 eV (5%) for 19 sublimations of halides, 0.10 eV (9%) for 13 gaseous dimers and adducts, 0.31 eV (33%) for 9 gas reactions that each exchange two to four F for Cl (half of it from InF₃ alone) and 0.33 eV (35%) for 4 reactions that form gaseous acetylacetonates. In the first two groups its values mostly lie above the enthalpies. On r²SCAN+rVV10's structures the four shares were 4, 8, 50 and 52% in HSE06-D3(BJ); 11, 10, 39 and 46% in rev-vdW-DF2; 43, 42, 41 and 53% in RPBE; 4, 5, 35 and 24% in ωB97M-V.", "Energies are electronic ones, extrapolated to no smearing, with no zero-point, thermal or entropy terms and no spin–orbit coupling. They hold for this slab and coverage, and the slab's size wasn't varied for this case."], "reacting_bonds": {"site_and_mechanism": "Ga goes to a bridging F that isn't bonded to that Mg atom", "bonds_to_form": ["Cl146–Mg47", "Ga145–F129"], "bonds_to_break": ["Ga145–Cl146"]}, "outcome": "No saddle was found on this path. The atoms were dragged into the product's bonding, and fell out of it when they were let go. So as far as it was followed, the step needs only the rise to the products apart. The rest of the way to the gas wasn't calculated.", "values": [{"quantity": "rise with no saddle", "definition": "The energy of the products apart less that of the adsorbed complex. r²SCAN+rVV10 found no saddle on the way. The other methods didn't test for one.", "eV": {"r²SCAN+rVV10": 2.54, "HSE06-D3(BJ)": 2.42, "rev-vdW-DF2": 2.14, "RPBE": 1.1, "ωB97M-V": 2.46}, "agreement": "The slab's 4 methods with dispersion span 0.40 eV, or 16% of r²SCAN+rVV10's value.", "zero_point_term_to_add_eV": {"r²SCAN+rVV10": -0.04}}, {"quantity": "adsorption energy", "definition": "The energy of the adsorbed complex less that of the reactants apart. It's negative where the gas binds. That state is a chemically bound adduct, with Ga145–F133 formed. Only places near the reacting sites were searched.", "eV": {"r²SCAN+rVV10": -1.84, "HSE06-D3(BJ)": -1.76, "rev-vdW-DF2": -1.39, "RPBE": -0.25, "ωB97M-V": -1.77}, "agreement": "The slab's 4 methods with dispersion agree on the sign, and span 0.45 eV, or 24% of r²SCAN+rVV10's value. RPBE, without dispersion, has the same sign as r²SCAN+rVV10.", "zero_point_term_to_add_eV": {"r²SCAN+rVV10": 0.03}}, {"quantity": "reaction energy", "definition": "The energy of the products apart less that of the reactants apart. It's negative where the step releases energy. The surface after was relaxed from this path's end, and may not be in its lowest form.", "eV": {"r²SCAN+rVV10": 0.7, "HSE06-D3(BJ)": 0.65, "rev-vdW-DF2": 0.75, "RPBE": 0.85, "ωB97M-V": 0.69}, "agreement": "The slab's 4 methods with dispersion agree on the sign, and span 0.10 eV, or 14% of r²SCAN+rVV10's value. RPBE, without dispersion, has the same sign as r²SCAN+rVV10.", "zero_point_term_to_add_eV": {"r²SCAN+rVV10": -0.01}}], "notes": ["Once the gas had left, the ligand moved to another atom, from Mg47 to Mg20 and Mg22.", "DFT also converged a saddle of a proposed path, at -1.53 eV from the reactants apart, which isn't on the path that is given."], "states": {"about": "All of these are r²SCAN+rVV10's, unless a key names another method. An atom's number is its place in the cell, and a bonded neighbour is any atom within about 1.3 times the sum of the covalent radii, which at a saddle can be a mere contact. Energies count from the surface before the step, with any arriving gas far away. A slab's gap and edges are those of the whole thin slab at its k-points, surface states and underside included, so they aren't the material's own. Where a molecule has no bound empty level, its LUMO is a state of its box. The dipole is the whole cell's, and is positive where its positive end is on top.", "in_order": [{"state": "the surface before the step", "is": "a minimum", "bonded_neighbours_Å": {"Mg47": "F111 1.91, F96 1.96, F128 1.96, F121 1.96, F118 1.96", "F129": "Mg22 1.90, Mg20 1.90"}, "bader_charges_e": {"Mg47": 1.8, "F129": -0.89}, "gap_eV": {"r²SCAN+rVV10": 6.8, "HSE06-D3(BJ)": 8.13}, "band_edges_from_the_vacuum_eV": {"r²SCAN+rVV10": {"highest_filled": -9.2, "lowest_empty": -2.39}, "HSE06-D3(BJ)": {"highest_filled": -10.34, "lowest_empty": -2.21}}, "dipole_e_Å": 0.0}, {"state": "the arriving gas", "is": "a molecule of GaCl₃", "lengths_Å": {"Ga145–Cl146": 2.1}, "bonded_neighbours_Å": {"Ga145": "Cl148 2.10, Cl147 2.10, Cl146 2.10", "Cl146": "Ga145 2.10"}, "bader_charges_e": {"Ga145": 1.61, "Cl146": -0.54}, "homo_lumo_gap_eV": {"r²SCAN+rVV10": 5.66, "HSE06-D3(BJ)": 6.6}}, {"state": "the adsorbed complex", "is": "a minimum off the path, the lowest that was found with the gas whole, which may lie at another site", "energy_eV": -1.84, "lengths_Å": {"Ga145–Cl146": 2.26, "Cl146–Mg47": 2.5, "Cl147–Mg48": 2.51}, "bonded_neighbours_Å": {"Mg47": "F96 1.96, F128 1.97, F111 1.98, F118 2.00, F121 2.02, Cl146 2.50", "Mg48": "F96 1.96, F99 1.97, F114 1.98, F124 2.01, F121 2.02, Cl147 2.51", "Ga145": "F133 2.08, F134 2.08, Cl148 2.12, Cl147 2.26, Cl146 2.26", "Cl146": "Ga145 2.26, Mg47 2.50", "Cl147": "Ga145 2.26, Mg48 2.51"}, "bader_charges_e": {"Mg47": 1.79, "Mg48": 1.79, "Ga145": 1.81, "Cl146": -0.65, "Cl147": -0.65, "sum over the atoms from the gas": -0.06}, "gap_eV": {"r²SCAN+rVV10": 5.35, "HSE06-D3(BJ)": 6.31}, "dipole_e_Å": -0.33, "other_bonds_since_the_reactants": "Mg48–Cl147, F133–Ga145 and F134–Ga145 formed"}, {"state": "the path's start", "is": "a minimum", "energy_eV": -1.61, "lengths_Å": {"Cl146–Mg47": 2.52, "Ga145–F129": 1.95, "Ga145–Cl146": 2.23}}, {"state": "the path's end", "is": "no minimum, but the point to which the atoms were dragged", "energy_eV": 0.6, "lengths_Å": {"Cl146–Mg47": 2.86, "Ga145–F129": 1.73, "Ga145–Cl146": 3.41}, "other_bonds_since_the_reactants": "Mg20–Cl146 and Mg22–Cl146 formed, and Mg20–F129 and Mg22–F129 parted"}, {"state": "the surface after the step", "is": "a minimum", "lengths_Å": {"Cl146–Mg47": 3.8}, "bonded_neighbours_Å": {"Mg47": "F111 1.92, F118 1.96, F121 1.96, F96 1.97, F128 1.97", "Cl146": "Mg20 2.39, Mg22 2.39"}, "bader_charges_e": {"Mg47": 1.8, "Cl146": -0.84}, "gap_eV": {"r²SCAN+rVV10": 5.3, "HSE06-D3(BJ)": 6.13}, "band_edges_from_the_vacuum_eV": {"r²SCAN+rVV10": {"highest_filled": -7.89, "lowest_empty": -2.59}, "HSE06-D3(BJ)": {"highest_filled": -8.52, "lowest_empty": -2.39}}, "dipole_e_Å": -0.19, "other_bonds_since_the_reactants": "Mg20–Cl146 and Mg22–Cl146 formed"}, {"state": "the leaving gas", "is": "a molecule of GaCl₂F", "lengths_Å": {"Ga145–F129": 1.73}, "bonded_neighbours_Å": {"F129": "Ga145 1.73", "Ga145": "F129 1.73, Cl148 2.09, Cl147 2.09"}, "bader_charges_e": {"F129": -0.7, "Ga145": 1.76}, "homo_lumo_gap_eV": {"r²SCAN+rVV10": 5.87, "HSE06-D3(BJ)": 6.82}}]}, "structures": {"about": "Positions in Å of the reacting groups and the atoms that hold them, with the vacuum along +z. The minima and saddles are r²SCAN+rVV10's. The slab is periodic in its plane, so two bonded atoms may be printed a cell apart.", "the path's start": "Mg20 -0.01 1.46 13.83; Mg22 -0.01 4.60 13.82; Mg47 3.26 3.04 13.84; F96 1.98 4.58 13.75; F111 3.26 3.03 11.86; F118 4.48 1.50 13.87; F121 4.49 4.59 13.82; F128 1.99 1.50 13.84; F129 0.13 3.03 15.16; Ga145 0.95 3.04 16.94; Cl146 3.08 3.30 16.34; Cl147 0.66 1.12 17.78; Cl148 0.09 4.72 17.89", "the surface after the step": "Mg20 -0.01 1.45 13.93; Mg22 -0.01 4.62 13.93; Mg47 3.23 3.04 13.73; F96 2.01 4.57 13.86; F111 3.25 3.04 11.81; F118 4.47 1.52 13.91; F121 4.47 4.55 13.90; F128 2.01 1.50 13.86; Cl146 0.00 3.04 15.73"}, "run_times": ["search for a molecule's low forms with the learned potential OrbMol-v2, 2 runs (4 atoms): 10 to 20 s each on 8 vCPUs (AMD EPYC, Intel Xeon).", "search for the step's paths with the learned potential PET-MAD and D3(BJ) (148 atoms): 4,940 s on 16 vCPUs (AMD EPYC).", "r²SCAN+rVV10 relaxation, with the learned potential PET-MAD choosing the steps, 10 runs (144 to 148 atoms): 34 to 302 s each on 16 vCPUs (AMD EPYC, AMD EPYC 9755, Intel Xeon).", "r²SCAN+rVV10 single point, with a search for lower electronic states, 12 runs (144 to 148 atoms): 54 to 169 s each on 16 vCPUs (AMD EPYC, AMD EPYC 9755, Intel Xeon, Intel Xeon 6975P-C).", "r²SCAN+rVV10 relaxation of a molecule in the DFT code, with the learned potential PET-MAD choosing the steps, 3 runs (4 atoms): 35 to 57 s each on 8 vCPUs (AMD EPYC, Intel Xeon).", "r²SCAN+rVV10 single point of a molecule in the DFT code, with a search for lower electronic states, 5 runs (4 atoms): 28 to 58 s each on 8 vCPUs (AMD EPYC, AMD EPYC 9755, Intel Xeon).", "r²SCAN+rVV10 search for saddles and their ends in the DFT code, with the learned potential PET-MAD choosing the steps (148 atoms): 1,408 s on 16 vCPUs (Intel Xeon).", "rev-vdW-DF2 single point of a molecule in the DFT code, with a search for lower electronic states, 4 runs (4 atoms): 16 to 26 s each on 8 vCPUs (AMD EPYC, Intel Xeon).", "RPBE single point of a molecule in the DFT code, with a search for lower electronic states, 4 runs (4 atoms): 12 to 33 s each on 8 vCPUs (AMD EPYC, Intel Xeon).", "HSE06-D3(BJ) single point of a molecule in the DFT code, with a search for lower electronic states, 4 runs (4 atoms): 27 to 70 s each on 8 vCPUs (AMD EPYC, Intel Xeon).", "ωB97M-V single point of a molecule in the DFT code, with a search for lower electronic states, 4 runs (4 atoms): 42 to 69 s each on 8 vCPUs (AMD EPYC, Intel Xeon).", "rev-vdW-DF2 single point, with a search for lower electronic states, 3 runs (144 atoms): 40 to 191 s each on 16 vCPUs (AMD EPYC, Intel Xeon).", "RPBE single point, with a search for lower electronic states, 3 runs (144 atoms): 31 to 46 s each on 16 vCPUs (AMD EPYC, Intel Xeon).", "HSE06-D3(BJ) single point, with a search for lower electronic states, 2 runs (144 atoms): 271 to 401 s each on 16 vCPUs (AMD EPYC, Intel Xeon).", "ωB97M-V single point, with a search for lower electronic states, 2 runs (144 atoms): 1,090 to 1,179 s each on 16 vCPUs (AMD EPYC, Intel Xeon).", "rev-vdW-DF2 single points on 2 structures in the DFT code, with a search for lower electronic states (148 atoms): 237 s on 16 vCPUs (Intel Xeon).", "RPBE single points on 2 structures in the DFT code, with a search for lower electronic states (148 atoms): 128 s on 16 vCPUs (Intel Xeon).", "HSE06-D3(BJ) single points on 2 structures in the DFT code, with a search for lower electronic states (148 atoms): 30 s on one H100.", "ωB97M-V single points on 2 structures in the DFT code, with a search for lower electronic states (148 atoms): 60 s on one H100.", "r²SCAN+rVV10 force constants by finite differences in the DFT code, 3 runs (144 to 148 atoms): 491 to 1,092 s each on 16 vCPUs (AMD EPYC, Intel Xeon).", "r²SCAN+rVV10 force constants by finite differences in the DFT code, 2 runs (4 atoms): 115 to 254 s each on 8 vCPUs (AMD EPYC, Intel Xeon).", "search for bound states with the learned potential PET-MAD and D3(BJ) (148 atoms): 335 s on 16 vCPUs (AMD EPYC).", "HSE06-D3(BJ) single point, with a search for lower electronic states (144 atoms): 17 s on one H100.", "ωB97M-V single point, with a search for lower electronic states (144 atoms): 32 s on one H200.", "search for low forms with the learned potential PET-MAD and D3(BJ) (144 atoms): 1,220 s on 16 vCPUs (AMD EPYC).", "r²SCAN+rVV10 relaxation of a molecule in the DFT code, with the learned potential OrbMol-v2 choosing the steps, 2 runs (4 atoms): 14 to 19 s each on 16 vCPUs (AMD EPYC)."]}